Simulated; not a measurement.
{"formula": "Ni2Mo3O8", "space_group": "P6_3mc", "property": "the band gap as a Kohn–Sham gap plus an explicit derivative discontinuity", "method": {"name": "the GLLB-SC potential, starting from the crystal as relaxed in r²SCAN", "program": "GPAW 26.7.0", "in_general": "Kuisma and colleagues' potential (2010) models exact exchange, and jumps when an electron is added. It runs self-consistently on the ground state's structure, in any antiferromagnetic order, without spin–orbit coupling. Against measured gaps (Tran and Blaha's list, 2017), at measured cells, ours err by 0.35 eV without bias for 29 common s–p semiconductors. They average 0.8 eV too high for 19 wide-gap insulators, and 0.9 too low for four copper(I) compounds. GPAW gives the levels and the discontinuity, and our own scripts find the band edges. Any check in JDFTx uses pseudopotentials from an atomic solver of our own, since it can't read GPAW's files."}, "structure": {"cell": {"a": 5.727, "c": 9.907}, "sites": [["Ni", "2b", "1/3", "2/3", 0], ["Ni", "2b", "1/3", "2/3", 0.4386], ["Mo", "6c", 0.1456, 0.8544, 0.7016], ["O", "2a", 0, 0, 0.0596], ["O", "2b", "1/3", "2/3", 0.8039], ["O", "6c", 0.1696, 0.8304, 0.3181], ["O", "6c", 0.4892, 0.5108, 0.5841]], "relaxed_in": "r²SCAN", "starting_structure": "a calculated one from the Materials Cloud three-dimensional crystals database, as copied in the data set Massive Atomic Diversity"}, "values": {"band_gap_in_GLLB-SC_in_eV": null, "excess_of_the_least_direct_gap_over_the_band_gap_in_GLLB-SC_in_eV": null}, "notes_on_the_results": {"notes": ["Band gap in GLLB-SC, by GPAW, on the structure and in the magnetic order that r²SCAN gave: not settled, since the electrons did not reach self-consistency."]}, "run_times": {"this_calculation": ["GPAW, GLLB-SC ground state and band-edge search, with its SCF unconverged (52 atoms, 16 k-points, spin-polarised): 3.9 h on 16 vCPUs (AMD EPYC)."]}}